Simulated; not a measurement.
{"series": "Crystals in Pnnm with 4+4 B, 4+4 Mo and 4 X in the primitive cell: Hall coefficients", "what_changes": "the element X, and at times its site or the structure's type", "about": "These values are gathered from the members' own records, and the series may have further members that aren't given here. A pair of members is compared in the methods that have both. The methods disagree on it if two put it in opposite orders, each by more than any stated margin, and it's otherwise too close to tell if one is within that margin. Signs are counted likewise. A percentage is null where the mean size is within the margin. Agreement between methods doesn't show that they're right.", "quantities": [{"quantity": "the mean weak-field Hall coefficient at 295 K, for equal mean free paths, in 1e-10 m³/C", "methods_and_checks": ["Plane-wave PAW DFT, on perfect crystals at zero pressure, some of which may really be disordered, or stable only at another pressure or temperature. The main method is r²SCAN. Every method takes the main one's 0 K lattice. The transport is semiclassical, and the scattering isn't calculated: all states are assumed to have equal paths. The mean is a third of the Hall tensor's trace, and is negative for electrons. Our Hall coefficients missed their lab check, which was fixed beforehand for equal paths. In 15 nonmagnetic compounds at room temperature, two of them silicides and none an aluminide, the main method's differed from the measured ones by a median 59%, with one sign wrong, and 5 of 14 elements' signs were wrong too. For equal times the compounds' differed by 57%, with no sign wrong. With the phonons' own scattering they differed by 39%, with no sign wrong, in the 14 that gave a value. Most of the measurements are of films or were read off figures, and three doubtful ones were left out. Other studies of three of our worst misses, which we looked for only afterwards, differ from those used by up to tenfold and lie nearer to ours, so these figures may overstate our errors up to twofold."], "members": [{"member": "Mo2RuB2 (Pnnm)", "note": "In HSE06 the program warned of a possible lower state, with a gap or unpaired spins, though true metals can get that warning too. None was searched for. The mean Hall coefficient's sign depends on the scattering: r²SCAN's for equal paths is the opposite of that for equal times, and so may be wrong. In r²SCAN its bands' parts of the mean Hall coefficient for equal paths nearly cancel, so unequal scattering could change even its sign. In r²SCAN its ρλ differs 2.3-fold between directions, so a polycrystal's Hall coefficient can lie far from this mean.", "r²SCAN": 0.154, "PBEsol": 0.199, "LAK": 0.001, "HSE06": -0.569, "r²SCAN with spin–orbit coupling": 0.087}, {"member": "Mo2OsB2 (Pnnm)", "note": "In HSE06 the program warned of a possible lower state, with a gap or unpaired spins, though true metals can get that warning too. None was searched for. For a field along at least one axis, the Hall coefficient's sign depends on the scattering. In r²SCAN its bands' parts of the mean Hall coefficient for equal paths nearly cancel, so unequal scattering could change even its sign.", "r²SCAN": -0.808, "PBEsol": -0.522, "LAK": -0.895, "HSE06": -1.15, "r²SCAN with spin–orbit coupling": -0.347}, {"member": "Mo2IrB2 (Pnnm)", "note": "In HSE06 the program warned of a possible lower state, with a gap or unpaired spins, though true metals can get that warning too. None was searched for. The mean Hall coefficient's sign depends on the scattering: r²SCAN's for equal paths is the opposite of that for equal times, and so may be wrong. In r²SCAN its bands' parts of the mean Hall coefficient for equal paths nearly cancel, so unequal scattering could change even its sign.", "r²SCAN": 0.084, "PBEsol": -0.2, "LAK": 0.21, "HSE06": 0.208, "r²SCAN with spin–orbit coupling": -1.75}], "agreement": {"margin": 0.05, "all methods": {"on_each_member's_sign": {"agree": 1, "disagree": 2}, "on_each_pair's_order": {"agree": 1, "disagree": 2}}, "PBEsol against r²SCAN": {"on_each_member's_sign": {"agree": 2, "disagree": 1}, "on_each_pair's_order": {"agree": 3, "disagree": 0}, "mean_difference": 0.0157, "mean_absolute_difference_as_percent_of_the_mean_size": 58.8, "mean_absolute_difference_in_changes_between_members_as_percent_of_their_mean_size": 59.3}, "LAK against r²SCAN": {"on_each_member's_sign": {"agree": 2, "disagree": 0, "too_close_to_tell": 1}, "on_each_pair's_order": {"agree": 2, "disagree": 1}, "mean_difference": -0.038, "mean_absolute_difference_as_percent_of_the_mean_size": 35.0, "mean_absolute_difference_in_changes_between_members_as_percent_of_their_mean_size": 29.0}, "HSE06 against r²SCAN": {"on_each_member's_sign": {"agree": 2, "disagree": 1}, "on_each_pair's_order": {"agree": 2, "disagree": 1}, "mean_difference": -0.314, "mean_absolute_difference_as_percent_of_the_mean_size": 113.7, "mean_absolute_difference_in_changes_between_members_as_percent_of_their_mean_size": 88.0}, "r²SCAN with spin–orbit coupling against r²SCAN": {"on_each_member's_sign": {"agree": 2, "disagree": 1}, "on_each_pair's_order": {"agree": 2, "disagree": 1}, "mean_difference": -0.48, "mean_absolute_difference_as_percent_of_the_mean_size": 225.8, "mean_absolute_difference_in_changes_between_members_as_percent_of_their_mean_size": 238.6}}}, {"quantity": "the mean weak-field Hall coefficient at 295 K, for equal relaxation times, in 1e-10 m³/C", "methods_and_checks": ["Plane-wave PAW DFT, on perfect crystals at zero pressure, some of which may really be disordered, or stable only at another pressure or temperature. The main method is r²SCAN. Every method takes the main one's 0 K lattice. The transport is semiclassical, and the scattering isn't calculated: all states are assumed to have equal times. The mean is a third of the Hall tensor's trace, and is negative for electrons. Our Hall coefficients missed their lab check, which was fixed beforehand for equal paths. In 15 nonmagnetic compounds at room temperature, two of them silicides and none an aluminide, the main method's differed from the measured ones by a median 59%, with one sign wrong, and 5 of 14 elements' signs were wrong too. For equal times the compounds' differed by 57%, with no sign wrong. With the phonons' own scattering they differed by 39%, with no sign wrong, in the 14 that gave a value. Most of the measurements are of films or were read off figures, and three doubtful ones were left out. Other studies of three of our worst misses, which we looked for only afterwards, differ from those used by up to tenfold and lie nearer to ours, so these figures may overstate our errors up to twofold."], "members": [{"member": "Mo2RuB2 (Pnnm)", "note": "In HSE06 the program warned of a possible lower state, with a gap or unpaired spins, though true metals can get that warning too. None was searched for. The mean Hall coefficient's sign depends on the scattering: r²SCAN's for equal paths is the opposite of that for equal times, and so may be wrong. In r²SCAN its bands' parts of the mean Hall coefficient for equal paths nearly cancel, so unequal scattering could change even its sign. In r²SCAN its ρλ differs 2.3-fold between directions, so a polycrystal's Hall coefficient can lie far from this mean.", "r²SCAN": -0.452, "PBEsol": -0.267, "LAK": -0.683, "HSE06": -1.12, "r²SCAN with spin–orbit coupling": -0.402}, {"member": "Mo2OsB2 (Pnnm)", "note": "In HSE06 the program warned of a possible lower state, with a gap or unpaired spins, though true metals can get that warning too. None was searched for. For a field along at least one axis, the Hall coefficient's sign depends on the scattering. In r²SCAN its bands' parts of the mean Hall coefficient for equal paths nearly cancel, so unequal scattering could change even its sign.", "r²SCAN": -0.408, "PBEsol": -0.217, "LAK": -0.375, "HSE06": -0.856, "r²SCAN with spin–orbit coupling": 0.012}, {"member": "Mo2IrB2 (Pnnm)", "note": "In HSE06 the program warned of a possible lower state, with a gap or unpaired spins, though true metals can get that warning too. None was searched for. The mean Hall coefficient's sign depends on the scattering: r²SCAN's for equal paths is the opposite of that for equal times, and so may be wrong. In r²SCAN its bands' parts of the mean Hall coefficient for equal paths nearly cancel, so unequal scattering could change even its sign.", "r²SCAN": -1.87, "PBEsol": -1.95, "LAK": -1.82, "HSE06": -2.0, "r²SCAN with spin–orbit coupling": -4.32}], "agreement": {"margin": 0.05, "all methods": {"on_each_member's_sign": {"agree": 2, "disagree": 0, "too_close_to_tell": 1}, "on_each_pair's_order": {"agree": 2, "disagree": 0, "too_close_to_tell": 1}}, "PBEsol against r²SCAN": {"on_each_member's_sign": {"agree": 3, "disagree": 0}, "on_each_pair's_order": {"agree": 2, "disagree": 0, "too_close_to_tell": 1}, "mean_difference": 0.0987, "mean_absolute_difference_as_percent_of_the_mean_size": 16.7, "mean_absolute_difference_in_changes_between_members_as_percent_of_their_mean_size": 18.5}, "LAK against r²SCAN": {"on_each_member's_sign": {"agree": 3, "disagree": 0}, "on_each_pair's_order": {"agree": 2, "disagree": 0, "too_close_to_tell": 1}, "mean_difference": -0.0493, "mean_absolute_difference_as_percent_of_the_mean_size": 11.5, "mean_absolute_difference_in_changes_between_members_as_percent_of_their_mean_size": 19.2}, "HSE06 against r²SCAN": {"on_each_member's_sign": {"agree": 3, "disagree": 0}, "on_each_pair's_order": {"agree": 2, "disagree": 0, "too_close_to_tell": 1}, "mean_difference": -0.415, "mean_absolute_difference_as_percent_of_the_mean_size": 45.6, "mean_absolute_difference_in_changes_between_members_as_percent_of_their_mean_size": 36.8}, "r²SCAN with spin–orbit coupling against r²SCAN": {"on_each_member's_sign": {"agree": 2, "disagree": 0, "too_close_to_tell": 1}, "on_each_pair's_order": {"agree": 2, "disagree": 0, "too_close_to_tell": 1}, "mean_difference": -0.66, "mean_absolute_difference_as_percent_of_the_mean_size": 107.0, "mean_absolute_difference_in_changes_between_members_as_percent_of_their_mean_size": 196.3}}}, {"quantity": "the transverse magnetoresistance at 295 K, in 10 T and for a path of 10 nm, in %", "methods_and_checks": ["Plane-wave PAW DFT, on perfect crystals at zero pressure, some of which may really be disordered, or stable only at another pressure or temperature. The main method is r²SCAN. Every method takes the main one's 0 K lattice. The transport is semiclassical, and the scattering isn't calculated: all states are assumed to have equal paths. It's a mean over three axes at right angles, and has no lab check."], "members": [{"member": "Mo2RuB2 (Pnnm)", "note": "In HSE06 the program warned of a possible lower state, with a gap or unpaired spins, though true metals can get that warning too. None was searched for.", "r²SCAN": 3.9, "PBEsol": 3.9, "LAK": 3.9, "HSE06": 3.4, "r²SCAN with spin–orbit coupling": 4.9}, {"member": "Mo2OsB2 (Pnnm)", "note": "In HSE06 the program warned of a possible lower state, with a gap or unpaired spins, though true metals can get that warning too. None was searched for.", "r²SCAN": 3.9, "PBEsol": 3.7, "LAK": 3.9, "HSE06": 3.8, "r²SCAN with spin–orbit coupling": 4.0}, {"member": "Mo2IrB2 (Pnnm)", "note": "In HSE06 the program warned of a possible lower state, with a gap or unpaired spins, though true metals can get that warning too. None was searched for.", "r²SCAN": 2.8, "PBEsol": 2.9, "LAK": 2.8, "HSE06": 2.5, "r²SCAN with spin–orbit coupling": 3.8}], "agreement": {"margin": 0.01, "all methods": {"on_each_member's_sign": {"agree": 3, "disagree": 0}, "on_each_pair's_order": {"agree": 2, "disagree": 1}}, "PBEsol against r²SCAN": {"on_each_member's_sign": {"agree": 3, "disagree": 0}, "on_each_pair's_order": {"agree": 2, "disagree": 0, "too_close_to_tell": 1}, "mean_difference": -0.0333, "mean_absolute_difference_as_percent_of_the_mean_size": 2.8, "mean_absolute_difference_in_changes_between_members_as_percent_of_their_mean_size": 27.3}, "LAK against r²SCAN": {"on_each_member's_sign": {"agree": 3, "disagree": 0}, "on_each_pair's_order": {"agree": 2, "disagree": 0, "too_close_to_tell": 1}, "mean_difference": 0.0, "mean_absolute_difference_as_percent_of_the_mean_size": 0.0, "mean_absolute_difference_in_changes_between_members_as_percent_of_their_mean_size": 0.0}, "HSE06 against r²SCAN": {"on_each_member's_sign": {"agree": 3, "disagree": 0}, "on_each_pair's_order": {"agree": 2, "disagree": 0, "too_close_to_tell": 1}, "mean_difference": -0.3, "mean_absolute_difference_as_percent_of_the_mean_size": 8.5, "mean_absolute_difference_in_changes_between_members_as_percent_of_their_mean_size": 36.4}, "r²SCAN with spin–orbit coupling against r²SCAN": {"on_each_member's_sign": {"agree": 3, "disagree": 0}, "on_each_pair's_order": {"agree": 2, "disagree": 0, "too_close_to_tell": 1}, "mean_difference": 0.7, "mean_absolute_difference_as_percent_of_the_mean_size": 19.8, "mean_absolute_difference_in_changes_between_members_as_percent_of_their_mean_size": 81.8}}}]}